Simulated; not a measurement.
{"formula": "TiCuAuGa", "space_group": "F-43m", "property": "plasma frequency and Fermi velocity", "method": {"name": "r²SCAN", "program": "The DFT code and BoltzTraP2 26.3.1", "known_error": "In our tests on 28 metals, its plasma frequencies missed the measured ones by 13% in the median and were mostly too high, most of all in the magnets Fe and FeSn, at 1.7 and 2.6 times the measured."}, "notes": ["BoltzTraP2 interpolated the bands from 120 irreducible k-points. The sums over the Fermi surface are at 300 K, without spin–orbit coupling. The plasma frequency is Drude's, unscreened. All electrons are taken to have one mean free path λ, which isn't calculated. Correlations that make electrons heavier are left out."], "values": {"plasma_frequency_eV": 4.29, "rms_fermi_velocity_1e5_m_per_s": 4.74, "resistivity_times_mean_free_path_1e-16_ohm_m2": 13.8}, "structure": {"cell": {"a": 6.218}, "sites": [["Ti", "4a", 0, 0, 0], ["Cu", "4b", 0.5, 0.5, 0.5], ["Au", "4c", 0.25, 0.25, 0.25], ["Ga", "4d", 0.75, 0.75, 0.75]], "relaxed_in": "r²SCAN", "starting_structure": "a calculated one from the Open Quantum Materials Database"}, "ground_state": {"method": "r²SCAN", "program": "dft", "energy_above_hull_meV_per_atom": 107, "magnetic_order": "none"}, "notes_on_the_results": {"notes": ["On their own k-mesh, these sums have 0.47 states per eV and atom at the Fermi level."]}, "run_times": {"this_property": ["r²SCAN single point with band energies, 3 runs (4 atoms, 9×9×9 k-mesh): from 6 s (bands at 56 k-points) to 18 s (bands at 320 k-points) on 4 vCPUs (Intel Xeon), summing to 31 s.", "BoltzTraP2, band interpolation and Boltzmann transport, 2 runs (4 atoms, 3 bands): 10 s (120 irreducible k-points) and 11 s (56 irreducible k-points) on 4 vCPUs (AMD EPYC).", "Together these used 3.5 vCPU-minutes."]}}